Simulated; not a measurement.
{"formula": "Al2SiO5", "space_group": "P-1", "property": "point defect", "of": {"defect": "P on Si's site", "site": ["Si", "2i", 0.2065, 0.7037, 0.065]}, "method": {"name": "r²SCAN supercell at one k-point, searched from several starting structures in PBEsol, corrected for its size, and set against HSE06's band edges, with the energies of the states that are stable or nearly so from a larger supercell of 224 atoms", "program": "VASP 6.6.1, with our DFT code for the band edges and the permittivity, and pydefect 0.10.1 for the correction", "known_error": "Twenty donors' levels were 0.15 eV from measured ones on average, but the seven deeper than 0.1 eV were 0.4 off and the worst 1.4; formation energies were 0.5 eV off for Schottky and Frenkel pairs, nearly all in halides, and a like calculation of neutral oxygen vacancies was 0.8 eV off; those tests had no larger supercell."}, "notes": ["The remaining notes are on the crystal's structure and ground state.", "The gap in r²SCAN is typically 20 to 30% too narrow, by our tests."], "caution": "Some of these results are doubtful; see the notes after them.", "structure": {"cell": {"a": 5.572, "b": 7.126, "c": 7.851, "alpha": 74, "beta": 89.98, "gamma": 78.88}, "sites": [["Al", "2i", 0.042, 0.3246, 0.296], ["Al", "2i", 0.1405, 0.9004, 0.3864], ["Al", "2i", 0.3357, 0.1115, 0.083], ["Al", "2i", 0.4504, 0.7028, 0.6988], ["Si", "2i", 0.2065, 0.7037, 0.065], ["Si", "2i", 0.3106, 0.2912, 0.6684], ["O", "2i", 0.0344, 0.2911, 0.0533], ["O", "2i", 0.0711, 0.2823, 0.5547], ["O", "2i", 0.1392, 0.8785, 0.6307], ["O", "2i", 0.1669, 0.8914, 0.1524], ["O", "2i", 0.2558, 0.4983, 0.2309], ["O", "2i", 0.2555, 0.501, 0.7249], ["O", "2i", 0.3192, 0.1223, 0.3151], ["O", "2i", 0.3711, 0.1094, 0.8532], ["O", "2i", 0.4352, 0.7167, 0.9354], ["O", "2i", 0.4549, 0.7249, 0.4546]], "relaxed_in": "r²SCAN", "starting_structure": "a measured one from the Crystallography Open Database"}, "values": {"host_band_gap_eV": 7.7, "stable_charges": [1, -1, -3], "transition_levels": [{"charges": "+1/-1", "above_valence_band_eV": 6.21, "below_conduction_band_eV": 1.49}, {"charges": "-1/-3", "above_valence_band_eV": 7.23, "below_conduction_band_eV": 0.47}], "formation_energy_with_fermi_level_at_valence_band_top_eV": {"+1": -3.37, "0": 3.33, "-1": 9.05, "-2": 16.45, "-3": 23.51}, "formation_energy_with_fermi_level_in_mid_gap_eV": 0.48, "growth_for_these_energies": {"favours_the_defect": "most", "chemical_potentials_from_elements_at_0_K_eV": {"P": 0.0, "Si": -2.0}, "in_equilibrium_with": ["elemental P", "solid Al₂O₃ from the Materials Project", "solid AlPO₄ from the Materials Project"]}, "capture_of_a_carrier": {"charge_before": -1, "captures": "hole", "zero_phonon_line_eV": 5.73, "relaxation_energy_eV": 3.15, "mean_phonon_energy_meV": 52, "huang_rhys_factor": 60.5, "classical_barrier_to_nonradiative_capture_eV": 0.53, "emission_peak_if_radiative_eV": 2.58, "emission_width_at_300_K_eV": 1.09}}, "ground_state": {"method": "r²SCAN", "program": "our DFT code", "energy_above_hull_meV_per_atom": 0, "magnetic_order": "none"}, "notes_on_the_results": {"notes": ["Charges from +1 to −3 were calculated, in a supercell of 96 atoms whose images lie 9.6 Å apart. There, at one mean-value k-point, away from Γ, VASP relaxed 59 defect structures with PBEsol, and then, with r²SCAN, the best at each charge that the defect held. A relaxation stops, often at its first step in the second functional, once it is predicted to gain under 4 meV more in the first or 8 meV in the second, and that gain is counted. One that runs out of steps may have up to 50 meV left. The size correction (after Kumagai and Oba) uses a static permittivity of 7.7 to 8.3 by axis. Each of two sites of Si had its own search through the charges. The numbers here are for the site Si1, on which the defect costs least in r²SCAN, to within 0.05 eV, at a charge of −1.", "Aligned by the mean electrostatic potential, HSE06's valence-band top lies 0.93 eV below r²SCAN's, and its conduction-band bottom 0.14 eV above r²SCAN's, whose gap is 6.63 eV with the supercell's settings. Unless it is said below, a deep level stays put while those edges move, so its depth changes by that edge's shift.", "With r²SCAN, VASP also relaxed the states that are stable or nearly so in a larger supercell, of 224 atoms whose images lie 13.2 Å apart, and corrected them likewise. That changed their energies by 0.00 eV at +1, −0.02 eV at 0, +0.01 eV at −1, −0.13 eV at −2 and −0.05 eV at −3. The results include those changes, while the structures, the relaxation that follows a capture and any other state's energy are the first cell's. Counting from the valence-band top, the first cell alone gave (+1/−1) at 6.21 eV; (−1/−3) at 7.26 eV.", "The level (+1/−1) takes more than one electron at once (negative U), and there the charge 0 lies 0.49 eV higher. The level (−1/−3) takes more than one electron at once (negative U), and there the charge −2 lies 0.17 eV higher.", "At a charge of +1, it has 4 O at 1.53 to 1.56 Å, where Si had 4 O at 1.64 Å. At a charge of −1, it has 3 O at 1.61 to 1.68 Å, where Si had 4 O at 1.64 Å (of which 1 O is now 2.65 Å away), and one O atom has moved 1.2 Å away from the defect's site. At a charge of −3, it has 2 O at 1.64 to 1.74 Å, where Si had 4 O at 1.64 Å (of which 2 O are now 2.45 to 2.66 Å away), and lies 0.8 Å off the site, and one O atom has moved 1.2 Å away from the defect's site.", "At a charge of −1 the defect can capture a hole from the valence-band top, which frees 5.73 eV. The atoms then move, by 6.1 amu^½ Å in mass-weighted distance, and give 3.15 eV to phonons, so the emission peaks at 2.58 eV. Of that relaxation, 0.43 eV is the correction for the cell's size, mostly for the ions' polarisation beyond it. The motion and its forces are only those within the cell. By the forces that set off that motion, the phonons' mean energy is 52 meV, and so the Huang–Rhys factor is 60. That makes the band 0.95 eV wide at half its height in the cold, and 1.09 eV at 300 K. The two states' parabolas cross 0.53 eV up, which is the classical barrier to capture without light. Any error in HSE06's gap passes into these energies. This capture is at the level (0/−1), 5.73 eV above the valence-band top and 1.97 eV below the conduction-band bottom. That isn't among the levels above, since the state at a charge of 0 misses being stable by 0.49 eV where it comes nearest. In that state, with one unpaired electron and 55% of the atoms' spin on one P and one O, it has 4 O at 1.63 to 1.68 Å, where Si had 4 O at 1.64 Å, and lies 0.3 Å off the site. Stiff modes rule the phonons' mean energy, so the Huang–Rhys factor is a lower bound. The hole is taken from its band's edge, though by this method it first traps itself in this crystal, by 0.80 eV, which would lower the zero-phonon line by as much. In our tests in GaN, this method's emission peaks were 0.15 to 0.9 eV too low.", "The levels on the other site are only for information, and are from r²SCAN's energies in the first supercell, counted from HSE06's valence-band top. On Si2 it costs as much in mid-gap, and has (+1/−1) at 6.29 eV; (−1/−3) at 7.23 eV.", "O₂ is taken as no richer than at 1000 K and 1 bar, and all else is at 0 K. With the Fermi level less than 3.37 eV above the valence-band top its energy is below zero, so it would form until it had pushed the Fermi level back.", "The size correction reaches 2.0 eV in the first supercell, so the energy at a charge of −3 is less sure. Only the nearest neighbours are listed, so longer bonds may be left out. An element's sites are numbered in the order in which the structure lists them. HSE06 often makes so wide a gap too narrow, by a few tenths of an eV or, in the widest, by over 2 eV, so levels may lie further from one edge or both than is given, and one just inside the true gap may be missed. The edges' error also passes into the formation energies of charged states, and of those with a shallow or localised carrier."]}, "run_times": {"this_property": ["Our DFT code, r²SCAN single point (32 atoms, 36 k-points): 6 s on 16 vCPUs (AMD EPYC).", "Our DFT code, HSE06 single point with band energies (32 atoms, 24 k-points, bands at 5 k-points): 2.2 min on 16 vCPUs (AMD EPYC).", "Our DFT code, r²SCAN single point with band energies (32 atoms, 72 k-points, bands at 4 k-points): 13 s on 16 vCPUs (AMD EPYC).", "Our DFT code, r²SCAN DFPT Γ-point phonons, permittivity and Born charges with their ground state (32 atoms, 36 k-points, further k-points of its own for the field's response): 88 s on 16 vCPUs (AMD EPYC).", "pydefect, finite-size charge corrections, 65 runs: 2 to 4 s each on 4 vCPUs, summing to 2.5 min.", "Its runs, timed or not, include those on the perfect crystal, and any on an element, but not those behind its hull of competing phases."]}}